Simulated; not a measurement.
{"formula": "BaGeRuO5", "space_group": "C2/c", "property": "refractive index and optical absorption", "method": {"name": "r²SCAN by independent particles, moved to HSE06's gap, without excitons, local fields, phonons or spin–orbit coupling", "program": "dft", "known_error": "We have no test on magnets, and in our tests on 54 other crystals with direct gaps over 1.2 eV, it missed the refractive index measured below the gap by 3% on average."}, "notes": ["The onsets share the error of HSE06's gap. In our one test on a magnet of a 4d or 5d metal HSE06's gap was about 2 eV wider than the measured one, and in 44 magnetic insulators of 3d metals it missed by 0.7 eV on average.", "The remaining notes are on the crystal's structure and ground state.", "r²SCAN can choose the wrong magnetic order, or give one to a crystal that really has none."], "caution": "Some of these results are doubtful; see the notes after them.", "structure": {"cell": {"a": 6.975, "b": 9.457, "c": 7.263, "beta": 113.86}, "sites": [["Ba", "4e", 0, 0.34, 0.25], ["Ge", "4e", 0, 0.6963, 0.25], ["Ru", "4a", 0, 0, 0], ["O", "4e", 0, 0.0458, 0.25], ["O", "8f", 0.0963, 0.2016, 0.6036], ["O", "8f", 0.1939, 0.4188, 0.916]], "relaxed_in": "r²SCAN", "starting_structure": "a calculated one from the Alexandria database"}, "values": {"refractive_index_at_long_wavelengths": 2.4, "electronic_permittivity": 5.78, "refractive_index_at_589_nm": 2.8, "refractive_index_at_589_nm_by_polarisation": {"perpendicular to the bc plane": 2.18, "along b": 2.22, "along c": 3.72}, "birefringence_at_long_wavelengths": 0.88, "birefringence_at_589_nm": 1.54, "abbe_number": null, "onset_of_direct_absorption_at_1_per_μm_eV": 2.3, "onset_above_band_gap_eV": 0.24, "onset_of_direct_absorption_at_10_per_μm_eV": 2.72, "direct_absorption_at_589_nm_per_μm": 0.013, "efficiency_of_an_ideal_solar_cell_0.5_μm_thick_by_direct_absorption_percent": 14.7}, "ground_state": {"method": "r²SCAN", "program": "dft", "energy_above_hull_meV_per_atom": 56, "magnetic_order": "antiferromagnetic"}, "notes_on_the_results": {"notes": ["Every transition is moved up by 1.48 eV, which makes the least direct gap 2.06 eV, as in HSE06. That is also its band gap.", "The transition across r²SCAN's least direct gap is forbidden or nearly so: its Kane energy 2|p|²/m is under 0.01 eV. No transition at that point up to 3.0 eV higher has a mean Kane energy of 1 eV.", "The polarisations' onsets lie close together: their spread, from where one reaches 1 per μm to where all do, is 0.02 eV.", "Up to 9 eV, the mean ε₂, smoothed by 0.1 eV, has peaks of 14 at 3.0 eV, 4.2 at 6.5 eV and 3.7 at 8.4 eV.", "Light of 589 nm lies above the direct gap, so the index there is the real part of a complex one, which we haven't tested and which can change fast with the wavelength. The mean index rises by 0.5097 from 656 to 486 nm, for an Abbe number of 3.5, which doesn't count, since the crystal absorbs at or near those wavelengths.", "Sunlight (AM1.5G) offers 13.4 mA/cm² above the band gap of 2.06 eV, of which a film 500 nm thick on a mirror, with no reflection at its front, absorbs 9.1. With only the radiative loss of a perfect absorber with that gap, a film's efficiency would be 14.7%. That is as uncertain as the absorption near the edge.", "The shift exceeds the gap that it corrects, so the strength of the absorption near the edge is uncertain. Where that absorption is strong, the index is uncertain too, even at long wavelengths. In a magnet one shift for all transitions is crude, and those within an ion's own shell, which colour many such crystals, are missing.", "HSE06 can hold up moments and open a false gap in a compound of a 4d or 5d metal that is really a metal, as many ruthenates and molybdates are.", "The remaining notes are on the crystal's structure and ground state.", "Without a U, the gap in r²SCAN of a compound with moments on an open d shell can be several times too narrow.", "The ground state leaves out spin–orbit coupling, which is strong on Ru, and can change or remove the moments, and with them the order and any gap."]}, "run_times": {"this_property": ["HSE06 single point with band energies (32 atoms, 20 k-points, bands at 8 k-points, spin-polarised): 75 s on 16 vCPUs (AMD EPYC).", "r²SCAN single point with independent-particle optics (32 atoms, 90 k-points, 275 bands, k·p interpolation between the k-points, spin-polarised): 2.9 min on 16 vCPUs (AMD EPYC).", "r²SCAN single point with independent-particle optics (32 atoms, 90 k-points, 1 k-point for the optics, 81 empty bands, spin-polarised): 61 s on 16 vCPUs (AMD EPYC).", "Together these used 82 vCPU-minutes."]}}